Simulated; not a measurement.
{"series": "Guests put into the same voids of amorphous Ta₄N₅, in which only the guest changes", "guest": "Re", "host": "amorphous Ta₄N₅", "what": "One extra Re atom, put in turn into each cell's roomiest void and the roomiest that lies 4.5 Å or more from that, and the lowest way that was found out of the place in which it comes to rest. That can be the site of a host atom, which it has pushed away. These are single hops, often uphill or with neighbours moving too, and not a path across the film.", "method": "Plane-wave PAW DFT in our DFT code, in neutral cells at the host's own lattice, with a Gaussian smearing of 0.1 eV and no vibrational terms. r²SCAN relaxed the atoms to about 0.025 eV/Å, and ran climbing-image elastic bands to 0.06, at the one k-point (¼, ¼, ¼) and without the program's default test that a top has only one unstable direction. Its energies are single points with a search for lower electronic states, on a shifted 2×2×2 mesh, with a smooth cutoff centred on 510 eV, and are extrapolated to no smearing. PBEsol and RPBE have the same structures, scaled to the host's volume in that functional, with no relaxation or search of their own, so a very low barrier can come out negative. They start from r²SCAN's state, or for a foreign guest from V to Ni afresh, with a moment on it.", "search": "The learned potential PET-MAD-S 1.6 let the guest fall, up to six times, to any lower state that it found within 2 Å or behind a barrier under 0.3 eV. It then pulled it in up to 16 directions until it rested in a well 2 Å or more away, and relaxed up to six of those paths. r²SCAN ran up to four of the lowest. From r²SCAN's start, another learned potential then made bands to up to 32 points around the guest, and r²SCAN ran up to three of the lowest. Where r²SCAN met a lower start, both searches proposed again from there, for up to six rounds in all. r²SCAN's lowest band from the last start that moves the guest 1.8 Å or more is given, with any that ends in a well preferred. In 1 of the voids a like guest's result pointed to a much lower path or site, so its path, or its whole structure with this guest in its place, was tried too, with more rounds from any lower start. ", "definitions": "The solution energy is the cell's with the guest, less the host's and that of an atom of the guest's element. Where the host relaxed to a lower state once the guest was taken out, that state is the reference (host_settled_by_eV). The barrier is the path's top over its start, and the top over the element is the sum of those two. Any settling of the glass along the path counts in its top and end. An element's reference is its crystal, relaxed in each functional: hexagonal close-packed Re. A rate is (kT/h) exp(−barrier/kT), with that prefactor assumed, for a guest that is already at the start. It ignores the hop back, and so is no rate of diffusion. Neighbours lie within 0.45 Å of the sum of the two covalent radii. Charges and volumes are Bader's, and are null where the program warned of unstable basins at or beside the guest, and for Be, whose charges proved erratic. Moments are Hirshfeld's, and in a host that is otherwise no magnet a small one on the cell alone may be an artefact. atoms_near lists those within 3.6 Å of the guest, by their x, y and z from it in Å. band is at the one k-point, and gives each image's distance of the guest from its start in Å, and its energy in eV. Of the other bands, an unfinished one was usually stopped as too high, so its top is no saddle, and one to no well ends under 0.05 eV below its top. band's_warnings are the program's own codes. estimated_change_at_a_relaxed_volume_eV comes from the pressures and the bulk modulus, and isn't included in any value.", "lab_check": "This missed its check. It rests on three loose measurements of Cu's activation energy, with a mark of 25% on average. The last probably includes the energy of solution, and our mean top over the element is 58% under it. We found no value that we could use for amorphous Ta–N, Ta–Si–N, Ti–Si–N, W–N or a carbide. In 32 scored cases in metallic glasses the same barrier was on average 53% off, and too low in all. So these single hops' barriers and rates shouldn't be taken for those of long-range diffusion. No solution energy was checked.", "known_errors": "Sites differ, so in nitrides and carbides a case's mean solution energy has a standard error of about 0.24 eV (34% of its typical size), and its mean barrier one of 0.23 eV (18%). In other hosts those are 0.16 eV (26%) and 0.18 eV (16%). A missed path leaves a barrier too high, and a missed site leaves a solution energy too high and usually its barrier too low. A settling of the glass that no run exposed counts as binding, and leaves a solution energy too low. The later rounds of the search lowered the first round's top by over 0.1 eV in 161 of 791 voids. In 5% of hops the motion across the top is chiefly the host's, so the barrier of the guest's own step may differ. In 15 cases, a search twice as hard from another seed moved 90 solution energies by a mean of 0.24 eV (31% of their mean size): 22 down and 14 up by over 0.1 eV, and at worst by 2.0. It moved 88 barriers by a mean of 0.29 eV (22% of their mean size): 22 down and 24 up by over 0.1 eV, and at worst by 2.5. It moved those 15 cases' mean barriers by a mean of 0.16 eV (12% of their mean size). Going from the one k-point to the mesh moved 1309 barriers of voids and vacancies by a mean of 0.05 eV (5% of their mean size), and a 3×3×3 mesh then moved 16 voids' barriers by a mean of 0.02 eV (1% of their mean size). VASP's r²SCAN, on the same structures, differed from 23 barriers by a mean of 0.005 eV (0.5% of their mean size). The test of a top's order left 13 voids' barriers unchanged, 12 of them in metallic glasses. Three more, in trial cells of nitrides, gave no comparison, as the repeat found a lower start. No larger cell was tried.", "the_host": {"cells": "3 periodic cells with no surface, chosen from four or five for a low energy and no strong Bragg peak, though so small a cell can be partly ordered or demixed. Learned potentials quenched them from the melt (NEP89, under 1 GPa, at about 600 K/ps), with springs to keep hot anions from pairing. The learned PET-MAD-S 1.6 annealed each briefly and kept whichever of 330 or more local disturbances, swaps of unlike atoms among them, lowered it, and r²SCAN relaxed it to about zero stress. Such a glass can still settle further, and a deposited film can be more porous, less pure or crystalline.", "atoms_in_a_cell": {"N": 65, "Ta": 52}, "in_r²SCAN_without_spin": {"density_g_cm3": 12.26, "one_cell's_rough_bulk_modulus_GPa": 240, "states_at_the_Fermi_level_per_eV_and_atom": 0.22, "mean_Bader_charges_e": {"N": -1.66, "Ta": 2.08}}}, "over_the_voids": {"solution_energy_eV": {"count": 6, "mean": {"PBEsol": 1.4, "RPBE": 1.71}, "r²SCAN's_range": [0.63], "r²SCAN's_standard_error": 0.27, "methods'_agreement_beyond_0.05_eV": {"on_each_member's_sign": {"agree": 6, "disagree": 0}, "on_each_pair's_order": {"agree": 15, "disagree": 0}}}, "barrier_eV": {"count": 6, "mean": {"r²SCAN": 1.58, "PBEsol": 1.27, "RPBE": 1.47}, "r²SCAN's_range": [2.52], "r²SCAN's_standard_error": 0.25, "methods'_agreement_beyond_0.05_eV": {"on_each_member's_sign": {"agree": 6, "disagree": 0}, "on_each_pair's_order": {"agree": 14, "disagree": 0, "too_close_to_tell": 1}}}, "top_over_the_element_eV": {"count": 6, "mean": {"r²SCAN": 3.15, "PBEsol": 2.67, "RPBE": 3.17}, "r²SCAN's_range": [2.69], "r²SCAN's_standard_error": 0.1, "methods'_agreement_beyond_0.05_eV": {"on_each_member's_sign": {"agree": 6, "disagree": 0}, "on_each_pair's_order": {"agree": 6, "disagree": 2, "too_close_to_tell": 7}}}}, "voids": [{"cell": 1, "solution_energy_eV": {"r²SCAN": 1.32, "PBEsol": 1.17, "RPBE": 1.5}, "barrier_eV": {"r²SCAN": 1.83, "PBEsol": 1.49, "RPBE": 1.65}, "top_over_the_element_eV": {"r²SCAN": 3.15, "PBEsol": 2.65, "RPBE": 3.15}, "end_over_start_eV": {"r²SCAN": 0.86, "PBEsol": 0.29, "RPBE": 0.8}, "log10_of_the_hop's_rate_per_s": {"100 °C": {"r²SCAN": -11.8, "PBEsol": -7.2, "RPBE": -9.4, "spread": 4.6}, "400 °C": {"r²SCAN": -0.5, "PBEsol": 2.0, "RPBE": 0.8, "spread": 2.5}}, "in_r²SCAN": {"start's_distance_from_the_void_Å": 2.6, "at_the_start": {"neighbours": {"N": {"count": 3, "shortest_Å": 1.97, "mean_Å": 2.12}, "Ta": {"count": 7, "shortest_Å": 2.6, "mean_Å": 2.79}}, "charge_e": 0.03, "volume_Å³": 17.4, "moment_μB": 0.0, "atoms_near": "N -1.51 1.25 -0.10; N 0.39 -2.05 -0.04; N 0.21 0.54 2.22; Ta 0.02 -1.55 -2.09; Ta 0.58 -1.49 2.05; Ta 2.12 1.44 -0.98; Ta -0.69 2.24 1.55; Ta -2.49 -0.21 -1.32; N 1.23 2.60 0.58; Ta 2.43 -1.70 -0.26; Ta 2.13 1.07 1.83; N -2.87 -1.02 0.62; N -1.17 0.17 -2.93; N 2.63 -0.99 1.70; N -1.86 -2.29 -1.59; N 1.76 0.65 -2.97"}, "host_atoms_displaced_over_1_Å_at_the_start": {"N": 1}, "rise_in_the_cell's_pressure_on_insertion_GPa": 1.56, "estimated_change_at_a_relaxed_volume_eV": {"solution_energy": -0.04, "barrier": 0.01}, "at_the_top": {"neighbours": {"N": {"count": 4, "shortest_Å": 1.99, "mean_Å": 2.2}, "Ta": {"count": 8, "shortest_Å": 2.51, "mean_Å": 2.99}}, "charge_e": 0.35, "volume_Å³": 16.9, "moment_μB": 0.2, "cell's_moment_μB": 0.4}, "moving_most_across_the_top": "the guest", "at_the_end": {"neighbours": {"N": {"count": 5, "shortest_Å": 2.08, "mean_Å": 2.16}, "Ta": {"count": 10, "shortest_Å": 2.77, "mean_Å": 3.01}}, "charge_e": 0.68, "volume_Å³": 14.4, "moment_μB": 0.0}, "jump_Å": 2.8, "neighbours_left_behind": 5, "other_atoms_that_moved_over_1_Å": [], "band": [[0.0, 0.0], [0.3, 0.57], [1.0, 1.96], [1.6, 1.35], [1.6, 1.22], [1.7, 1.27], [1.7, 1.39], [2.0, 1.81], [2.5, 1.49], [2.8, 1.12], [2.8, 0.97]], "other_bands'_tops_eV": ["1.96", "2.17 (unfinished)", "2.21 (unfinished)", "2.31 (unfinished)", "2.41 (unfinished)", "2.55 (unfinished)"], "moved_with_spin": false, "rise_in_the_cell's_pressure_from_start_to_top_GPa": -0.18}}, {"cell": 1, "solution_energy_eV": {"r²SCAN": 1.65, "PBEsol": 1.45, "RPBE": 1.76}, "barrier_eV": {"r²SCAN": 1.04, "PBEsol": 0.82, "RPBE": 1.24}, "top_over_the_element_eV": {"r²SCAN": 2.69, "PBEsol": 2.27, "RPBE": 3.0}, "end_over_start_eV": {"r²SCAN": 0.77, "PBEsol": 0.58, "RPBE": 0.92}, "log10_of_the_hop's_rate_per_s": {"100 °C": {"r²SCAN": -1.2, "PBEsol": 1.8, "RPBE": -3.9, "spread": 5.7}, "400 °C": {"r²SCAN": 5.4, "PBEsol": 7.0, "RPBE": 3.9, "spread": 3.1}}, "host_settled_by_eV": {"r²SCAN": 0.05}, "in_r²SCAN": {"start's_distance_from_the_void_Å": 1.8, "at_the_start": {"neighbours": {"N": {"count": 5, "shortest_Å": 1.98, "mean_Å": 2.15}, "Ta": {"count": 7, "shortest_Å": 2.61, "mean_Å": 2.91}}, "charge_e": 0.78, "volume_Å³": 14.9, "moment_μB": 0.0, "atoms_near": "N 1.43 -1.23 0.60; N -0.98 -1.28 -1.19; N 0.54 1.23 1.63; N -0.92 1.69 -0.88; N 2.00 1.45 -0.70; Ta -2.49 0.76 0.15; Ta -0.58 -0.44 2.61; Ta 0.84 -2.42 -0.94; Ta 0.60 2.67 0.22; Ta 2.60 0.44 1.11; Ta -2.14 -2.21 0.14; N -2.18 0.99 2.23; N -0.47 -3.30 0.54"}, "host_atoms_displaced_over_1_Å_at_the_start": {}, "rise_in_the_cell's_pressure_on_insertion_GPa": 1.93, "estimated_change_at_a_relaxed_volume_eV": {"solution_energy": -0.09, "barrier": 0.09}, "at_the_top": {"neighbours": {"N": {"count": 5, "shortest_Å": 2.09, "mean_Å": 2.21}, "Ta": {"count": 8, "shortest_Å": 2.68, "mean_Å": 3.13}}, "charge_e": 1.03, "volume_Å³": 15.2, "moment_μB": 0.0}, "moving_most_across_the_top": "the guest", "at_the_end": {"neighbours": {"N": {"count": 5, "shortest_Å": 2.04, "mean_Å": 2.27}, "Ta": {"count": 8, "shortest_Å": 2.47, "mean_Å": 3.08}}, "charge_e": 0.67, "volume_Å³": 16.5, "moment_μB": 0.0}, "jump_Å": 2.11, "neighbours_left_behind": 5, "other_atoms_that_moved_over_1_Å": [], "band": [[0.0, 0.0], [0.3, 0.13], [0.8, 0.55], [1.3, 0.89], [1.6, 0.99], [1.9, 0.89], [2.1, 0.67]], "other_bands'_tops_eV": ["0.99", "1.39 (unfinished)", "2.22 (unfinished)"], "moved_with_spin": false, "rise_in_the_cell's_pressure_from_start_to_top_GPa": -1.75}}, {"cell": 2, "doubts": ["Some of these results are doubtful; see the notes after them."], "solution_energy_eV": {"r²SCAN": 1.27, "PBEsol": 1.02, "RPBE": 1.44}, "barrier_eV": {"r²SCAN": 1.9, "PBEsol": 1.76, "RPBE": 1.76}, "top_over_the_element_eV": {"r²SCAN": 3.17, "PBEsol": 2.78, "RPBE": 3.2}, "end_over_start_eV": {"r²SCAN": 0.0, "PBEsol": -0.33, "RPBE": -0.15}, "log10_of_the_hop's_rate_per_s": {"100 °C": {"r²SCAN": -12.8, "PBEsol": -10.9, "RPBE": -10.9, "spread": 1.9}, "400 °C": {"r²SCAN": -1.1, "PBEsol": 0.0, "RPBE": 0.0, "spread": 1.1}}, "host_settled_by_eV": {"r²SCAN": 0.58}, "in_r²SCAN": {"start's_distance_from_the_void_Å": 0.8, "at_the_start": {"neighbours": {"N": {"count": 3, "shortest_Å": 2.13, "mean_Å": 2.15}, "Ta": {"count": 8, "shortest_Å": 2.58, "mean_Å": 2.97}}, "charge_e": 0.06, "volume_Å³": 18.4, "moment_μB": 0.0}, "host_atoms_displaced_over_1_Å_at_the_start": {"Ta": 1}, "rise_in_the_cell's_pressure_on_insertion_GPa": 0.86, "estimated_change_at_a_relaxed_volume_eV": {"solution_energy": -0.01, "barrier": -0.01}, "at_the_top": {"neighbours": {"N": {"count": 2, "shortest_Å": 2.13, "mean_Å": 2.18}, "Ta": {"count": 9, "shortest_Å": 2.53, "mean_Å": 3.06}}, "charge_e": -0.39, "volume_Å³": 21.2, "moment_μB": 0.0}, "moving_most_across_the_top": "the guest", "at_the_end": {"neighbours": {"N": {"count": 4, "shortest_Å": 2.03, "mean_Å": 2.09}, "Ta": {"count": 8, "shortest_Å": 2.68, "mean_Å": 2.85}}, "charge_e": 0.37, "volume_Å³": 15.9, "moment_μB": 0.0}, "jump_Å": 2.7, "neighbours_left_behind": 6, "other_atoms_that_moved_over_1_Å": [], "band": [[0.0, 0.0], [0.0, 0.17], [0.5, 0.62], [1.1, 0.86], [1.1, 0.92], [1.4, 1.86], [1.8, 1.46], [2.0, 1.13], [2.5, 0.63], [2.6, 0.26], [2.7, -0.14]], "other_bands'_tops_eV": ["2.08", "2.72 (unfinished)", "3.25 (unfinished)"], "proposed_paths_that_gave_no_band": 1, "moved_with_spin": false, "rise_in_the_cell's_pressure_from_start_to_top_GPa": 0.23}, "notes_on_the_results": {"doubts": ["The host settled by 0.6 eV around this guest, so its cell is no longer quite the one that other guests met."]}}, {"cell": 2, "solution_energy_eV": {"PBEsol": 2.28}, "barrier_eV": {"PBEsol": 0.46, "RPBE": 0.8}, "top_over_the_element_eV": {"PBEsol": 2.74, "RPBE": 3.35}, "end_over_start_eV": {"r²SCAN": 0.48, "PBEsol": 0.1, "RPBE": 0.56}, "log10_of_the_hop's_rate_per_s": {"100 °C": {"r²SCAN": 1.5, "PBEsol": 6.6, "RPBE": 2.0, "spread": 5.1}, "400 °C": {"r²SCAN": 6.8, "PBEsol": 9.7, "RPBE": 7.1, "spread": 2.9}}, "in_r²SCAN": {"start's_distance_from_the_void_Å": 0.5, "at_the_start": {"neighbours": {"N": {"count": 4, "shortest_Å": 2.09, "mean_Å": 2.31}, "Ta": {"count": 8, "shortest_Å": 2.48, "mean_Å": 2.88}}, "charge_e": -0.1, "volume_Å³": 17.1, "moment_μB": 0.0}, "host_atoms_displaced_over_1_Å_at_the_start": {}, "rise_in_the_cell's_pressure_on_insertion_GPa": 1.74, "estimated_change_at_a_relaxed_volume_eV": {"solution_energy": -0.05, "barrier": 0.05}, "at_the_top": {"neighbours": {"N": {"count": 4, "shortest_Å": 2.02, "mean_Å": 2.2}, "Ta": {"count": 7, "shortest_Å": 2.64, "mean_Å": 2.96}}, "charge_e": 0.42, "volume_Å³": 17.5, "moment_μB": 0.0}, "moving_most_across_the_top": "N, 2.0 Å from the guest", "at_the_end": {"neighbours": {"N": {"count": 3, "shortest_Å": 1.99, "mean_Å": 2.03}, "Ta": {"count": 6, "shortest_Å": 2.55, "mean_Å": 2.93}}, "charge_e": 0.54, "volume_Å³": 18.6, "moment_μB": 0.0}, "jump_Å": 2.39, "neighbours_left_behind": 8, "other_atoms_that_moved_over_1_Å": ["Ta 2.1"], "band": [[0.0, 0.0], [0.4, 0.14], [0.8, 0.14], [1.1, 0.72], [1.2, 0.42], [1.2, 0.5], [1.5, 0.82], [1.6, 0.48], [2.0, 0.34], [2.4, 0.54]], "band's_warnings": ["neb_end_point"], "other_bands'_tops_eV": ["0.94", "0.99", "0.99", "1.87 (unfinished)", "2.33 (unfinished)"], "moved_with_spin": false, "rise_in_the_cell's_pressure_from_start_to_top_GPa": -1.3}}, {"cell": 3, "solution_energy_eV": {"r²SCAN": 0.63, "PBEsol": 0.68, "RPBE": 1.05}, "barrier_eV": {"r²SCAN": 2.52, "PBEsol": 2.12, "RPBE": 2.1}, "top_over_the_element_eV": {"r²SCAN": 3.15, "PBEsol": 2.8, "RPBE": 3.15}, "end_over_start_eV": {"r²SCAN": 1.9, "PBEsol": 1.42, "RPBE": 1.39}, "log10_of_the_hop's_rate_per_s": {"100 °C": {"r²SCAN": -21.1, "PBEsol": -15.7, "RPBE": -15.5, "spread": 5.6}, "400 °C": {"r²SCAN": -5.7, "PBEsol": -2.7, "RPBE": -2.6, "spread": 3.1}}, "in_r²SCAN": {"start's_distance_from_the_void_Å": 1.3, "at_the_start": {"neighbours": {"N": {"count": 2, "shortest_Å": 2.18, "mean_Å": 2.27}, "Ta": {"count": 9, "shortest_Å": 2.66, "mean_Å": 2.98}}, "charge_e": -0.61, "volume_Å³": 21.4, "moment_μB": 0.0, "atoms_near": "N 0.95 0.87 -1.76; N -1.86 -0.02 -1.46; Ta 0.57 2.04 1.60; Ta 1.36 -2.27 0.35; Ta 2.65 0.49 -0.62; Ta -1.22 -2.17 1.42; Ta -2.87 0.98 -0.15; Ta 1.08 -0.50 2.91; Ta -0.70 0.63 -3.00; Ta -1.88 0.74 2.43; N -2.83 -0.75 1.28; N 2.16 2.37 0.25; Ta 0.77 3.04 -1.14; N -0.37 -3.35 -0.11; N 3.10 -1.40 -0.41; N 0.70 -2.47 2.36; N -0.40 -1.84 -2.99; N -0.19 1.07 3.42"}, "host_atoms_displaced_over_1_Å_at_the_start": {"N": 1}, "rise_in_the_cell's_pressure_on_insertion_GPa": 0.51, "estimated_change_at_a_relaxed_volume_eV": {"solution_energy": 0.0, "barrier": -0.08}, "at_the_top": {"neighbours": {"N": {"count": 4, "shortest_Å": 2.17, "mean_Å": 2.28}, "Ta": {"count": 7, "shortest_Å": 2.66, "mean_Å": 2.93}}, "charge_e": 0.07, "volume_Å³": 20.3, "moment_μB": 0.0}, "moving_most_across_the_top": "the guest", "at_the_end": {"neighbours": {"N": {"count": 3, "shortest_Å": 2.08, "mean_Å": 2.13}, "Ta": {"count": 7, "shortest_Å": 2.59, "mean_Å": 2.91}}, "charge_e": -0.09, "volume_Å³": 20.8, "moment_μB": 0.0}, "jump_Å": 2.09, "neighbours_left_behind": 6, "other_atoms_that_moved_over_1_Å": [], "band": [[0.0, 0.0], [0.0, 0.02], [0.1, 0.28], [1.0, 1.81], [1.2, 2.11], [1.6, 2.4], [1.9, 2.02], [1.9, 1.89], [2.1, 1.83]], "other_bands'_tops_eV": ["2.55 (unfinished)", "2.65 (unfinished)", "2.90 (unfinished)", "3.04 (unfinished)", "4.40 (unfinished)"], "moved_with_spin": false, "rise_in_the_cell's_pressure_from_start_to_top_GPa": 1.62}}, {"cell": 3, "doubts": ["Some of these results are doubtful; see the notes after them."], "barrier_eV": {"PBEsol": 0.99, "RPBE": 1.24}, "end_over_start_eV": {"PBEsol": 0.28, "RPBE": 0.48}, "log10_of_the_hop's_rate_per_s": {"100 °C": {"r²SCAN": -5.6, "PBEsol": -0.4, "RPBE": -3.8, "spread": 5.2}, "400 °C": {"r²SCAN": 2.9, "PBEsol": 5.8, "RPBE": 3.9, "spread": 2.9}}, "in_r²SCAN": {"start's_distance_from_the_void_Å": 1.2, "at_the_start": {"neighbours": {"N": {"count": 5, "shortest_Å": 2.05, "mean_Å": 2.12}, "Ta": {"count": 8, "shortest_Å": 2.65, "mean_Å": 3.01}}, "charge_e": 0.85, "volume_Å³": 14.1, "moment_μB": 0.0}, "host_atoms_displaced_over_1_Å_at_the_start": {"N": 1}, "rise_in_the_cell's_pressure_on_insertion_GPa": 2.12, "estimated_change_at_a_relaxed_volume_eV": {"solution_energy": -0.08, "barrier": 0.0}, "at_the_top": {"neighbours": {"N": {"count": 4, "shortest_Å": 1.98, "mean_Å": 2.11}, "Ta": {"count": 8, "shortest_Å": 2.55, "mean_Å": 2.92}}, "charge_e": 0.44, "volume_Å³": 15.4, "moment_μB": 0.0}, "moving_most_across_the_top": "Ta, 5.0 Å from the guest", "at_the_end": {"neighbours": {"N": {"count": 4, "shortest_Å": 1.99, "mean_Å": 2.11}, "Ta": {"count": 8, "shortest_Å": 2.59, "mean_Å": 2.92}}, "charge_e": 0.43, "volume_Å³": 15.6, "moment_μB": 0.0}, "jump_Å": 2.33, "neighbours_left_behind": 7, "other_atoms_that_moved_over_1_Å": ["N 1.4", "Ta 1.2"], "band": [[0.0, 0.0], [0.1, 0.08], [0.1, 0.14], [0.4, 0.13], [0.9, 0.24], [1.5, 0.4], [2.0, 0.56], [2.3, 1.29], [2.4, 1.4], [2.4, 0.82], [2.3, 0.56]], "other_bands'_tops_eV": ["2.21 (unfinished)", "2.78 (unfinished)", "3.28 (unfinished)"], "moved_with_spin": false, "rise_in_the_cell's_pressure_from_start_to_top_GPa": -0.02}, "notes_on_the_results": {"doubts": ["The motion across the top is chiefly that of other atoms, so the barrier of the hopping atom's own step may differ."]}}], "run_times": ["a search for paths on the learned potential PET-MAD-S 1.6 (118 atoms): 3,744 s on 16 vCPUs (Intel Xeon).", "r²SCAN relaxations and elastic bands in our DFT code, for a guest in a void, 18 runs (118 atoms): 20 to 207 s each on one H100.", "searches for saddles and their ends with a learned potential, and not DFT, 8 runs (118 atoms): 121 to 245 s each on one shared H100.", "a search for paths on the learned potential PET-MAD-S 1.6, 3 runs (118 atoms): 1,359 to 2,719 s each on 4 vCPUs (AMD EPYC, Intel Xeon).", "searches for lower electronic states, and single points in r²SCAN, PBEsol and RPBE, in our DFT code, 10 runs (117 to 118 atoms): 46 to 149 s each on one H100.", "r²SCAN relaxation of an element's crystal in our DFT code (2 atoms): 13 s on 8 vCPUs (AMD EPYC).", "PBEsol relaxation of an element's crystal in our DFT code (2 atoms): 9 s on 8 vCPUs (AMD EPYC).", "RPBE relaxation of an element's crystal in our DFT code (2 atoms): 10 s on 8 vCPUs (AMD EPYC).", "searches for lower electronic states, and single points in r²SCAN, PBEsol and RPBE, in our DFT code (117 atoms): 42 s on one H200."]}